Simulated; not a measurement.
{"material": "amorphous SiO₂/largely crystalline HfO₂ with an oxide layer of 75% Nb and 25% Te", "family": "dipole layers between amorphous silica and largely crystalline hafnia", "design": {"dopant": "Te", "codopant": "Nb", "share": 75}, "added_cations_1e14_per_cm2": {"Nb": 5.44, "Te": 1.81}, "method": "Learned potentials made this structure. NEP89 quenched the two films, and PET-MAD relaxed them, and then, with every mass set to 25 u, melted the middle of the stack at 5000 K, held it at 3200 K for 4.5 ps, cooled it to 1400 K in 9 ps and then to 100 K, and relaxed it. r²SCAN at 500 eV (PAW, Γ point, dipole correction) then relaxed it for up to 12 steps, towards 0.12 eV/Å. Atoms tagged 0 stayed where the potentials put them, and those tagged 2 moved as one body. The undoped stacks' and crystalline oxides' values were calculated beforehand in the DFT code, with the same PAW files. A threshold shift is the vacuum step of a blank, which is the same stack with a layer of HfO₂, less this stack's.", "check_against_measurements": "This method missed its check: for six elements, differences between mean shifts were 0.32 V off, where 0.25 was allowed and predicting no change gives 0.44. That supports a large change's direction, and not its size. The other quantities are unchecked. No measured shift was compared for Nb. No measured shift was compared for Te.", "limits": "There is no silicon channel, gate metal or fixed charge, and the layer was put at the interface by hand. The potentials have no explicit long-range electrostatics. PET-MAD's energies favour large dipoles more than r²SCAN's do, so it probably exaggerates differences between layers. The slab's free faces can set its gap. The melt's height is fixed by an assumed volume for each oxide, which the added thickness mostly repeats.", "note": "This is one small glass. Its step scatters from glass to glass by 0.6 to 1.2 V, depending on the layer, so only the mean of many is a prediction. A state's shares are as the DFT code divides it among the atoms, and another division would give other shares.", "zero_of_the_shifts": "The blank only adds HfO₂ to HfO₂, which should shift nothing, yet its vacuum step lies 0.26 ± 0.05 V from that of the stack with no layer, for an unknown cause. So the zero of these shifts is unsure by about that much, and those from the blank were mostly more negative than the measured ones.", "threshold_shift_of_all_cells_V": {"mean": -0.487, "standard_error": 0.064, "cells": 126, "mean_from_the_stack_with_no_layer": -0.21}, "r2SCAN": {"vacuum_step_hafnia_less_silica_eV": -0.812, "slab_gap_eV": 3.664, "highest_filled_state_shares": {"O": 0.95, "Si": 0.0, "Hf": 0.05, "Nb": 0.0, "Te": 0.0}, "lowest_empty_state_shares": {"O": 0.32, "Si": 0.0, "Hf": 0.06, "Nb": 0.61, "Te": 0.01}, "threshold_shift_V": -0.737, "largest_force_left_eV_per_angstrom": 0.082, "dopants": {"Nb": {"effective_coordination_number": 4.67, "oxygen_bond_angstrom": 1.917, "share_of_its_oxygens_on_Si": 0.04, "share_of_its_oxygens_on_Hf": 0.64}, "Te": {"effective_coordination_number": 3.03, "oxygen_bond_angstrom": 1.897, "share_of_its_oxygens_on_Si": 0.33, "share_of_its_oxygens_on_Hf": 0.17}}, "Si_O_Si_bridges": 46, "oxygens_on_one_Si": 4, "O_O_bonds": 0}, "structure_from_the_learned_potentials": {"cell_angstrom": [10.5, 10.5, 30.0], "elements": "O O Si O O O O O O O Si O O O Si Si O O Si Si O O Si Si O O Si O Si Si O Si Si Si Si Si O Si Si O Si O Si O O O O O Si O O O O O O Si O O O O O O O Si O O Si O O O O O Hf O O Hf O O O O O Hf Hf Hf O Hf O O O O Hf O O O Hf O O Hf Hf O O O O O O O Hf O O O Hf Hf Hf O O O O O O O O Hf O O O Hf Hf Hf O Hf O Hf O O Hf O O O O Hf Hf Hf O O O O Nb Te O Nb O Nb O O O O O Te O Nb O O Nb O O Nb O O O O O", "tags": "010111010010110100001001011111000111000000000101000011110111110111111000211212212211112222212211112211211212211121122121221121121222211211221221111111111111111111111111111", "positions_angstrom": [[8.918, 8.432, 8.444], [1.221, 6.134, 14.559], [9.775, 1.052, 7.211], [7.834, 10.272, 10.25], [9.702, 8.473, 10.851], [5.361, 0.654, 11.12], [4.837, 8.443, 8.042], [9.884, 6.646, 12.794], [6.283, 1.078, 8.658], [0.777, 1.049, 6.623], [6.726, 7.969, 11.983], [5.702, 6.305, 5.614], [0.874, 0.112, 10.95], [4.802, 6.661, 10.042], [7.134, 6.383, 6.486], [1.395, 10.272, 12.433], [3.78, 4.45, 5.359], [2.109, 9.531, 5.498], [1.842, 8.138, 6.34], [5.511, 2.351, 8.013], [8.042, 8.47, 12.854], [2.535, 3.349, 7.313], [4.111, 5.93, 6.01], [7.767, 3.853, 10.376], [6.579, 3.515, 7.79], [0.426, 9.07, 13.017], [0.421, 1.395, 10.073], [4.246, 4.862, 11.884], [9.644, 8.196, 12.439], [8.432, 8.797, 9.911], [4.159, 5.885, 7.634], [8.142, 3.76, 7.512], [2.794, 3.078, 8.882], [9.473, 3.081, 12.442], [2.734, 4.417, 11.555], [0.555, 5.618, 13.205], [8.94, 2.442, 6.911], [2.239, 0.499, 6.196], [9.228, 8.556, 6.854], [8.087, 7.658, 6.084], [5.133, 6.892, 8.477], [8.111, 5.044, 6.487], [3.501, 2.99, 6.048], [4.367, 2.756, 9.081], [4.866, 2.257, 6.538], [10.276, 2.412, 11.163], [2.849, 6.98, 5.691], [6.418, 4.71, 10.35], [3.508, 9.333, 8.372], [3.264, 0.193, 7.478], [6.653, 6.576, 8.028], [2.259, 8.384, 7.909], [7.214, 7.858, 10.43], [1.683, 5.536, 12.043], [2.548, 3.017, 12.42], [4.329, 9.913, 11.396], [0.204, 7.961, 6.396], [2.514, 4.267, 9.959], [7.369, 2.303, 10.618], [6.226, 6.469, 12.344], [5.36, 8.853, 12.095], [8.75, 2.032, 13.413], [8.663, 4.085, 9.023], [6.694, 0.914, 10.213], [3.623, 9.601, 9.959], [8.568, 4.225, 11.72], [5.431, 5.664, 11.169], [1.776, 1.928, 9.376], [10.492, 4.058, 13.333], [9.102, 10.183, 6.602], [2.8, 1.732, 5.266], [9.939, 0.973, 8.83], [10.398, 8.023, 24.308], [5.113, 10.108, 20.998], [5.037, 9.72, 15.389], [6.897, 2.776, 24.31], [6.816, 0.61, 19.56], [1.65, 4.069, 24.682], [3.398, 1.3, 22.92], [8.735, 7.915, 20.909], [10.396, 9.275, 22.724], [3.398, 2.774, 24.308], [3.414, 3.853, 20.604], [10.35, 9.126, 20.503], [2.088, 6.858, 17.385], [8.576, 6.542, 19.434], [8.648, 1.63, 24.734], [3.398, 6.551, 22.922], [6.899, 6.55, 22.922], [8.646, 9.319, 24.682], [8.648, 5.438, 23.209], [8.786, 10.498, 21.104], [10.399, 6.553, 22.918], [1.647, 1.628, 24.732], [8.4, 1.457, 15.366], [3.479, 2.444, 19.146], [8.601, 2.706, 20.47], [8.81, 1.118, 19.173], [3.398, 8.024, 24.309], [5.147, 1.628, 24.734], [1.591, 2.693, 20.789], [10.352, 5.261, 19.136], [10.397, 1.302, 22.921], [8.364, 9.529, 18.762], [8.609, 5.181, 21.081], [5.148, 6.878, 24.734], [1.714, 6.447, 19.359], [6.897, 9.274, 22.725], [10.397, 4.025, 22.728], [3.481, 1.562, 14.732], [7.094, 9.259, 20.551], [5.143, 6.271, 18.777], [6.899, 8.023, 24.309], [1.625, 10.458, 21.048], [6.525, 7.546, 19.707], [5.144, 4.069, 24.683], [8.644, 4.07, 24.684], [8.131, 7.233, 17.35], [6.898, 1.301, 22.922], [5.032, 7.69, 17.322], [8.65, 6.878, 24.734], [5.148, 0.188, 23.209], [1.492, 7.929, 20.742], [4.95, 0.936, 17.459], [3.397, 4.024, 22.724], [1.745, 1.28, 19.293], [6.812, 3.826, 20.59], [1.646, 0.189, 23.207], [5.165, 2.495, 20.944], [5.147, 5.439, 23.21], [5.147, 9.318, 24.682], [8.646, 0.189, 23.209], [6.897, 4.023, 22.726], [5.168, 5.13, 20.969], [3.245, 9.096, 20.672], [1.646, 9.319, 24.68], [10.303, 7.789, 18.814], [2.16, 1.249, 17.203], [3.398, 9.273, 22.725], [10.398, 2.774, 24.31], [10.376, 3.856, 20.604], [1.647, 5.439, 23.21], [1.646, 6.878, 24.734], [1.192, 4.319, 16.669], [1.088, 0.993, 13.495], [7.062, 5.153, 19.013], [5.003, 1.202, 19.405], [1.922, 2.541, 14.208], [0.094, 0.065, 18.999], [9.142, 8.697, 17.168], [8.42, 1.936, 17.407], [10.226, 3.51, 17.087], [3.339, 5.13, 19.047], [2.491, 9.352, 16.038], [8.466, 10.025, 15.927], [10.249, 2.26, 15.636], [3.02, 10.045, 12.386], [5.335, 7.879, 15.484], [3.69, 7.489, 19.652], [6.824, 3.76, 17.141], [0.064, 2.597, 18.811], [8.603, 4.524, 16.831], [3.549, 0.421, 16.302], [0.074, 8.207, 16.014], [6.196, 2.882, 18.74], [1.864, 7.544, 15.764], [1.658, 5.195, 21.057], [3.653, 7.261, 14.874], [6.788, 2.683, 15.6], [5.526, 5.033, 16.991], [3.383, 10.433, 19.185]]}, "structure_after_r2SCAN": {"cell_angstrom": [10.5, 10.5, 30.0], "elements": "O O Si O O O O O O O Si O O O Si Si O O Si Si O O Si Si O O Si O Si Si O Si Si Si Si Si O Si Si O Si O Si O O O O O Si O O O O O O Si O O O O O O O Si O O Si O O O O O Hf O O Hf O O O O O Hf Hf Hf O Hf O O O O Hf O O O Hf O O Hf Hf O O O O O O O Hf O O O Hf Hf Hf O O O O O O O O Hf O O O Hf Hf Hf O Hf O Hf O O Hf O O O O Hf Hf Hf O O O O Nb Te O Nb O Nb O O O O O Te O Nb O O Nb O O Nb O O O O O", "tags": "010111010010110100001001011111000111000000000101000011110111110111111000211212212211112222212211112211211212211121122121221121121222211211221221111111111111111111111111111", "positions_angstrom": [[8.918, 8.432, 8.444], [1.495, 6.228, 14.411], [9.775, 1.052, 7.211], [7.84, 10.277, 10.243], [9.736, 8.5, 10.844], [5.376, 0.666, 11.118], [4.837, 8.443, 8.042], [9.958, 6.707, 12.819], [6.283, 1.078, 8.658], [0.777, 1.049, 6.623], [6.767, 7.977, 11.967], [5.702, 6.305, 5.614], [0.885, 0.156, 10.958], [4.832, 6.672, 10.044], [7.134, 6.383, 6.486], [1.439, 10.313, 12.428], [3.78, 4.45, 5.359], [2.109, 9.531, 5.498], [1.842, 8.138, 6.34], [5.511, 2.351, 8.013], [8.077, 8.495, 12.836], [2.535, 3.349, 7.313], [4.111, 5.93, 6.01], [7.794, 3.857, 10.393], [6.579, 3.515, 7.79], [0.443, 9.141, 13.01], [0.445, 1.416, 10.052], [4.256, 4.893, 11.867], [9.687, 8.242, 12.436], [8.458, 8.809, 9.914], [4.159, 5.885, 7.634], [8.142, 3.76, 7.512], [2.794, 3.078, 8.882], [9.619, 3.173, 12.401], [2.753, 4.462, 11.49], [0.676, 5.704, 13.146], [8.94, 2.442, 6.911], [2.239, 0.499, 6.196], [9.228, 8.556, 6.854], [8.087, 7.658, 6.084], [5.133, 6.892, 8.477], [8.111, 5.044, 6.487], [3.501, 2.99, 6.048], [4.367, 2.756, 9.081], [4.866, 2.257, 6.538], [10.362, 2.516, 11.086], [2.849, 6.98, 5.691], [6.441, 4.708, 10.367], [3.508, 9.333, 8.372], [3.264, 0.193, 7.478], [6.653, 6.576, 8.028], [2.259, 8.384, 7.909], [7.258, 7.848, 10.422], [1.705, 5.612, 11.901], [2.564, 3.053, 12.326], [4.358, 9.91, 11.381], [0.204, 7.961, 6.396], [2.52, 4.3, 9.899], [7.398, 2.306, 10.629], [6.272, 6.48, 12.339], [5.4, 8.853, 12.06], [8.983, 2.067, 13.361], [8.663, 4.085, 9.023], [6.708, 0.926, 10.213], [3.638, 9.614, 9.948], [8.624, 4.257, 11.712], [5.461, 5.677, 11.174], [1.804, 1.907, 9.344], [10.614, 4.154, 13.302], [9.102, 10.183, 6.602], [2.8, 1.732, 5.266], [9.939, 0.973, 8.83], [10.817, 8.06, 24.124], [5.518, 10.151, 20.804], [5.406, 9.701, 15.261], [7.316, 2.812, 24.126], [7.214, 0.681, 19.368], [2.069, 4.105, 24.498], [3.816, 1.337, 22.736], [9.131, 7.966, 20.755], [10.815, 9.311, 22.54], [3.816, 2.811, 24.124], [3.819, 3.868, 20.425], [10.75, 9.156, 20.335], [2.487, 6.93, 17.249], [8.966, 6.589, 19.283], [9.067, 1.666, 24.55], [3.816, 6.588, 22.738], [7.318, 6.587, 22.738], [9.065, 9.355, 24.498], [9.067, 5.475, 23.025], [9.201, 10.556, 20.922], [10.817, 6.589, 22.734], [2.065, 1.664, 24.548], [8.742, 1.529, 15.31], [3.859, 2.464, 18.964], [8.995, 2.75, 20.294], [9.216, 1.156, 19.007], [3.817, 8.061, 24.125], [5.566, 1.665, 24.55], [1.999, 2.72, 20.613], [10.752, 5.242, 18.906], [10.816, 1.338, 22.738], [8.748, 9.574, 18.625], [9.048, 5.228, 20.899], [5.567, 6.915, 24.55], [2.133, 6.48, 19.202], [7.316, 9.31, 22.542], [10.816, 4.062, 22.544], [3.742, 1.574, 14.5], [7.493, 9.314, 20.372], [5.548, 6.304, 18.65], [7.318, 8.06, 24.125], [2.038, 10.498, 20.856], [6.945, 7.583, 19.55], [5.562, 4.106, 24.499], [9.063, 4.107, 24.5], [8.496, 7.298, 17.197], [7.317, 1.338, 22.738], [5.366, 7.786, 17.237], [9.069, 6.914, 24.55], [5.566, 0.224, 23.025], [1.898, 7.973, 20.557], [5.327, 0.991, 17.244], [3.816, 4.061, 22.54], [2.141, 1.303, 19.108], [7.202, 3.838, 20.411], [2.065, 0.225, 23.023], [5.56, 2.523, 20.762], [5.566, 5.475, 23.026], [5.566, 9.355, 24.498], [9.065, 0.226, 23.025], [7.316, 4.06, 22.542], [5.581, 5.171, 20.778], [3.654, 9.139, 20.496], [2.064, 9.355, 24.496], [10.673, 7.804, 18.667], [2.556, 1.255, 17.011], [3.816, 9.309, 22.541], [10.816, 2.811, 24.126], [10.783, 3.885, 20.427], [2.066, 5.475, 23.026], [2.065, 6.915, 24.55], [1.565, 4.406, 16.491], [1.239, 1.039, 13.492], [7.479, 5.179, 18.852], [5.392, 1.232, 19.181], [2.138, 2.566, 14.163], [0.494, 0.068, 18.796], [9.542, 8.738, 17.034], [8.758, 2.086, 17.31], [10.598, 3.649, 16.991], [3.745, 5.15, 18.875], [2.85, 9.391, 15.798], [8.852, 10.107, 15.836], [10.602, 2.34, 15.57], [3.051, 10.015, 12.364], [5.711, 7.865, 15.414], [4.094, 7.496, 19.537], [7.197, 3.868, 16.977], [0.47, 2.608, 18.649], [8.974, 4.622, 16.637], [3.927, 0.448, 16.071], [0.455, 8.25, 15.89], [6.511, 2.969, 18.553], [2.252, 7.579, 15.614], [2.052, 5.224, 20.872], [4.047, 7.219, 14.796], [7.101, 2.752, 15.487], [5.923, 5.175, 16.824], [3.788, 10.445, 18.983]]}, "run_times": ["melt and quench of 2 cells with the learned potential PET-MAD, 64 runs (171 atoms): 3,088 to 7,959 s each on 4 vCPUs (AMD EPYC, Intel Xeon).", "r²SCAN relaxation, 128 runs (171 atoms): 127 to 1,144 s each on 16 vCPUs (AMD EPYC, Intel Xeon).", "HSE06 single point, 4 runs (171 atoms): 452 to 833 s each on 16 vCPUs (AMD EPYC, Intel Xeon)."]}